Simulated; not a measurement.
{"series": "The residual resistivity of Al3Sc (L12) as it loses its order", "what_changes": "the long-range chemical order, and lastly the lattice", "about": "These values are gathered from the members' own records, and the series may have further members that aren't given here. A pair of members is compared in the methods that have both. The methods disagree on it if two put it in opposite orders, each by more than any stated margin, and it's otherwise too close to tell if one is within that margin. Signs are counted likewise. A percentage is null where the mean size is within the margin. Agreement between methods doesn't show that they're right.", "quantities": [{"quantity": "the residual resistivity, in µΩ·cm", "methods_and_checks": [{"for": ["an order of 0.90", "an order of 0.74", "an order of 0.49", "an order of 0.00"], "about": "The Kubo–Greenwood formula on plane-wave DFT in VASP, with our own extrapolation from an added scattering rate η to none, in three random supercells of about 200 sites, with their atoms at rest after relaxations by a learned potential and then PBEsol. The cells' scatter leaves a value unsure by several per cent or more, in all the methods alike, so close members' order is unsure. We didn't calculate whether a crystal would hold so much disorder. We compared about 680 of our results with about 3 defects for each 100 sites, in PBEsol, with the dilute limit by another method and program, which they needn't match exactly. In hosts with ample carriers, about 530 defects with no spin gave a median of 0.99 times that limit, with four fifths between 0.78 and 1.22 times, and all between 0.3 and 2.5. Another 70 weak scatterers, whose limit is under 5 µΩ·cm, gave 0.8 to 2.3 times, and 34 that were run with spin 0.2 to 1.9. In semimetals and other hosts with few carriers, 46 gave 0.1 to 3.3 times. That leaves out the cases that we call unresolved and ten whose guests lay in another place, and no larger amount was compared. The functionals share these errors, so their spread is no bound on them. This method narrowly passed its lab check on crystals. r²SCAN (or PBEsol, for three with moments) was off by a factor of 1.32 on average, where our limit for passing is 1.35, against the measured residual resistivities of 21 crystals with 2 to 26% of vacancies or solutes. It gave 0.6 to 1.3 times the measured value, but 3.5 times for one nitride whose perfect crystal is unstable. It put in the right order all ten pairs that differ only in amount, and whose measured values differ by over 20%. None had interstitials or exchanged atoms, and none was of NiAl, TiN, Ru, Mo, Rh or Ir."}, {"for": ["amorphous"], "about": "The Kubo–Greenwood formula on plane-wave DFT in VASP, with our own extrapolation from an added scattering rate η to none, in three glasses of about 140 atoms that a learned potential quenched, with their atoms at rest after relaxations by a learned potential and then PBEsol. The cells' scatter leaves a value unsure by several per cent or more, in all the methods alike, so close members' order is unsure. We haven't tested the size of the glass's cell, or the speed of its quench. This method missed its lab check on glasses. r²SCAN (or PBEsol, for one with moments) was off by a factor of 1.5 on average, where our limit for passing is 1.35, against the measured resistivities of 14 amorphous alloys of transition metals with Si, Al or N. It was too low for 12 of them, and sevenfold too low for the richest in Si. It also put two of Ti with Si in the wrong order, among three pairs that differ only in composition. All were of two elements, only one had N, and none had Cu, Ru, Rh, Ir, B, C, O or two transition metals."}], "members": [{"member": "an order of 0.90", "r²SCAN": 44.2, "PBEsol": 46.5, "LDA": 48.0}, {"member": "an order of 0.74", "r²SCAN": 88.1, "PBEsol": 89.0, "LDA": 91.1}, {"member": "an order of 0.49", "r²SCAN": 87.4, "PBEsol": 87.5, "LDA": 88.9}, {"member": "an order of 0.00", "note": "In the relaxation up to 44% of a cell's atoms on sites moved by over 0.6 Å, so the lattice has partly rebuilt itself, and the name says only how it began. A cell changed its shape by 20%, which a film's surroundings might not allow.", "r²SCAN": 98.9, "PBEsol": 98.1, "LDA": 99.1}, {"member": "amorphous", "r²SCAN": 111.0, "PBEsol": 109.0, "LDA": 111.0}], "agreement": {"margin": 2.0, "all methods": {"on_each_member's_sign": {"agree": 5, "disagree": 0}, "on_each_pair's_order": {"agree": 9, "disagree": 0, "too_close_to_tell": 1}}, "PBEsol against r²SCAN": {"on_each_member's_sign": {"agree": 5, "disagree": 0}, "on_each_pair's_order": {"agree": 9, "disagree": 0, "too_close_to_tell": 1}, "mean_difference": 0.1, "mean_absolute_difference_as_percent_of_the_mean_size": 1.4, "mean_absolute_difference_in_changes_between_members_as_percent_of_their_mean_size": 7.1}, "LDA against r²SCAN": {"on_each_member's_sign": {"agree": 5, "disagree": 0}, "on_each_pair's_order": {"agree": 9, "disagree": 0, "too_close_to_tell": 1}, "mean_difference": 1.7, "mean_absolute_difference_as_percent_of_the_mean_size": 2.0, "mean_absolute_difference_in_changes_between_members_as_percent_of_their_mean_size": 7.2}}}]}